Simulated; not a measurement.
{"formula": "Tl2CdSnO6", "space_group": "R3", "property": "relaxed structure and formation energy", "method": {"name": "r²SCAN", "program": "our DFT code", "known_error": "On oxides and halides in our tests, it missed measured formation enthalpies by 0.07 eV per atom and volumes by 1% on average. Its competing phases and elements may have used any of our builds. Put on one zero, their energies agreed within 0.13 meV per atom in nine of ten, but about one magnetic run in fifty ended in another state."}, "notes": ["A learned potential took the relaxation's first steps, and DFT finished it. No distortion of lower symmetry was looked for, except any that an order of spins or orbitals brings, so the crystal may be unstable against one.", "The values with spin–orbit coupling rest on a further run, with no atom moved. All the others leave it out. In our tests on six compounds, our DFT code and VASP differed by 0.01 eV per atom on average in the coupling's effect on the formation energy.", "The hull is built from a list of measured and predicted phases of these elements, in the same method. Most of those were relaxed by a learned potential and then loosely by DFT, which in a few left the potential's cell as it was.", "Without spin–orbit coupling, which lowers free atoms of Tl, Pb, Bi and Po, the cohesive energy is too high.", "A label such as Tl1 counts that element's sites, in the structure's order.", "The formation energy is relative to hcp Tl, hcp Cd, grey Sn and O₂ molecules.", "Our list of phases has no other structure of this formula, so none was compared.", "The gap of an oxide of Zn, Cd, In or tetravalent Sn in r²SCAN is often half the real one."], "caution": "Some of these results are doubtful; see the notes after them.", "structure": {"cell": {"a": 5.654, "c": 14.724}, "sites": [["Tl", "3a", 0, 0, 0], ["Tl", "3a", 0, 0, 0.4949], ["Cd", "3a", 0, 0, 0.2231], ["Sn", "3a", 0, 0, 0.7122], ["O", "9b", 0.0382, 0.3382, 0.7789], ["O", "9b", 0.0546, 0.6709, 0.2851]], "relaxed_in": "r²SCAN", "before_relaxation": {"source": "a calculated one from the Alexandria database", "space_group": "R3", "cell": {"a": 5.734, "c": 15.005}, "sites": [["Tl", "3a", 0, 0, 0], ["Tl", "3a", 0, 0, 0.494], ["Cd", "3a", 0, 0, 0.2221], ["Sn", "3a", 0, 0, 0.7103], ["O", "9b", 0.0381, 0.3389, 0.7766], ["O", "9b", 0.0539, 0.6695, 0.283]]}}, "values": {"formation_energy_eV_per_atom": -1.194, "energy_above_hull_meV_per_atom": 22, "cohesive_energy_eV_per_atom": 3.75, "band_gap_eV": 0.26, "gap_is_direct": false, "least_direct_gap_eV": 0.34, "density_g_per_cm3": 8.99, "volume_Å3_per_atom": 13.59, "magnetic_order": "none", "formation_energy_with_spin_orbit_eV_per_atom": -1.172, "band_gap_with_spin_orbit_eV": 0.24, "least_direct_gap_with_spin_orbit_eV": 0.3, "dimensions_of_bonding": 3, "is_polar": true, "nearest_neighbours_Å": {"Sn–O": 2.06, "Tl–O": 2.18, "Cd–O": 2.23}, "neighbours": {"Tl1": "6 O (3 at 2.18 and 3 at 2.42 Å)", "Tl2": "6 O (3 at 2.21 and 3 at 2.42 Å) [TlO₆ octahedron, angles 69 to 110°]", "Cd": "6 O (3 at 2.23 and 3 at 2.41 Å) [CdO₆ octahedron, angles 79 to 104°]", "Sn": "6 O (3 at 2.06 and 3 at 2.10 Å) [SnO₆ octahedron, angles 82 to 99°]", "O1": "1 Sn at 2.06 Å, 2 Tl at 2.21 and 2.42 Å and 1 Cd at 2.41 Å", "O2": "1 Sn at 2.10 Å, 2 Tl at 2.18 and 2.42 Å and 1 Cd at 2.23 Å"}, "shortest_distances_of_other_pairs_Å": {"Tl–Sn": 3.2, "Tl–Cd": 3.28, "Cd–Sn": 3.99}, "lowest_mixture_of_other_formulas": [{"formula": "Tl15SnO24", "space_group": "R-3", "share_of_atoms": 0.533, "formation_energy_eV_per_atom": -0.876, "structure_is_by_analogy": true}, {"formula": "Cd2SnO4", "space_group": "Pbam", "share_of_atoms": 0.35, "formation_energy_eV_per_atom": -1.549, "structure_is_from": "the Materials Project"}, {"formula": "SnO2", "space_group": "P4_2/mnm", "share_of_atoms": 0.11, "formation_energy_eV_per_atom": -1.869, "structure_is_from": "the Materials Project"}, {"formula": "O2", "space_group": "C2/m", "share_of_atoms": 0.007, "formation_energy_eV_per_atom": -0.028, "structure_is_from": "the Materials Project"}], "energy_above_that_mixture_meV_per_atom": 22}, "notes_on_the_results": {"notes": ["With a gap as narrow as this crystal's, r²SCAN can put the wrong valley lowest, as it does in Ge.", "Through its 6 O, Tl1 shares a face with 1 Cd, edges with 3 Sn, and corners with 6 Tl (Tl–O–Tl 121 to 128°) and 3 Cd. Through its 6 O, Tl2 shares a face with 1 Sn, edges with 3 Cd, and corners with 6 Tl (Tl–O–Tl 121 to 128°) and 3 Sn. Through its 6 O, Cd shares a face with 1 Tl, edges with 3 Tl, and corners with 3 Tl and 6 Sn. Through its 6 O, Sn shares a face with 1 Tl, edges with 3 Tl, and corners with 3 Tl and 6 Cd.", "No moments survive from a start with parallel spins.", "The band gap is indirect, from a point near k = (0, 0, 0.78) to Γ. The least direct gap lies at Γ. Here k is in the reciprocal axes of the conventional cell.", "Spin–orbit coupling changes the gap by at most a third, and on average narrows the direct gaps by under a third of the least one, so the bands are taken not to be inverted by it."]}, "run_times": {"relaxation_and_ground_state": ["The learned potential PET-MAD, first guess at the structure, which DFT may not use (10 atoms): 7 s on 4 vCPUs (AMD EPYC).", "Our DFT code, r²SCAN single point, 6 runs (10 atoms): from 8 s (98 k-points, light settings) to 35 s (7×7×7 k-mesh) on 4 vCPUs (Intel Xeon), summing to 2.0 min.", "Our DFT code, r²SCAN relaxation (10 atoms, 5×5×5 k-mesh, 5 steps): 28 s on 4 vCPUs (Intel Xeon).", "Our DFT code, r²SCAN single point with band energies (10 atoms, 196 k-points, bands at 173 k-points): 10 s on 16 vCPUs (Intel Xeon).", "Our DFT code, r²SCAN single point with band energies, 2 runs (10 atoms, 196 k-points): 16 s (bands at 10 k-points) and 16 s (bands at 7 k-points) on 4 vCPUs (Intel Xeon).", "Our DFT code, r²SCAN+SOC single point with band energies, 2 runs (10 atoms, 98 k-points): 13 s (bands at 10 k-points) and 13 s (with a search for the band edges over many further k-points) on 16 vCPUs (Intel Xeon).", "Together these used 22 vCPU-minutes."]}}